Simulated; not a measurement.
{"formula": "Sr3Ga3SbSi2O14", "space_group": "P321", "property": "large polarons", "method": {"name": "r²SCAN, by Fröhlich's model and Feynman's solution of it, from the band masses, the Born charges and the vibrations at Γ", "program": "dft", "known_error": "In our tests on six simple semiconductors and halides, the electrons' coupling lay within 20% of the value that follows from measurements in five (listed by Devreese, arXiv:cond-mat/0004497) and was half of it in CuCl (whose measured phonon we took from memory), and holes, edges of d or f bands and compounds of Pb, Bi or Po weren't tested."}, "notes": ["Spin–orbit coupling is left out. Where the edge is made of the p, d or f levels of Sb, it can change a mass severalfold, and the other values change with the mass.", "Masses are in electron masses, at the polar phonons' energy from each band edge, and α is the Fröhlich coupling. The model leaves out short-range forces, which can trap a carrier whatever its α.", "Here k is in the reciprocal vectors of the cell that is given.", "The remaining notes are on the crystal's structure and ground state.", "The gap in r²SCAN is typically 20 to 30% too narrow, by our tests."], "caution": "Some of these results are doubtful; see the notes after them.", "values": {"electron_frohlich_coupling": 2.97, "electron_polaron_binding_meV": 144, "electron_polaron_mass_m_e": 0.82, "hole_frohlich_coupling": 11.5, "hole_polaron_binding_meV": null, "hole_polaron_mass_m_e": null, "mean_longitudinal_polar_phonon_meV": 46}, "structure": {"cell": {"a": 8.286, "c": 5.091}, "sites": [["Sr", "3e", 0.4324, 0, 0], ["Ga", "3f", 0.7493, 0, 0.5], ["Sb", "1a", 0, 0, 0], ["Si", "2d", "1/3", "2/3", 0.4674], ["O", "2d", "1/3", "2/3", 0.7812], ["O", "6g", 0.094, 0.2223, 0.7711], ["O", "6g", 0.1681, 0.6952, 0.3348]], "relaxed_in": "r²SCAN", "starting_structure": "a calculated one from the Materials Cloud three-dimensional crystals database, as copied in the data set Massive Atomic Diversity"}, "ground_state": {"method": "r²SCAN", "program": "dft", "energy_above_hull_meV_per_atom": 0, "magnetic_order": "none"}, "notes_on_the_results": {"notes": ["ε∞ is 3.10 and ε₀ is 12.5, and 1/ε∞ − 1/ε₀, as a mean over directions, is 0.241. The longitudinal polar modes that screen most lie between 14 and 120 meV. One mean stands for them only roughly.", "Electrons, at Γ: the conductivity mass is 0.44, and α uses ⟨√m⟩² = 0.44. Summed over the polar modes, α is 2.97, and with a mean phonon of 46 meV the length √(ħ/2mω) is 13.6 Å. The polaron is bound by 144 meV, and its mass is 0.82.", "Holes, at a point near k = (0, 0, 0.33): the conductivity mass is 6.3, and α uses ⟨√m⟩² = 6.7. Summed over the polar modes, α is 11.52, and with a mean phonon of 47 meV the length √(ħ/2mω) is 3.5 Å. The polaron is bound by 791 meV, and its mass is 1800. The polaron's binding and mass count as no value, since so strongly coupled a carrier may well trap itself and hop, which a large polaron's model doesn't describe."]}, "run_times": {"this_property": ["r²SCAN DFPT Γ-point phonons, permittivity and Born charges with their ground state (23 atoms, 36 k-points, 36-point k-mesh for the density and further k-points of its own for the field's response): 61 s on 16 vCPUs (AMD EPYC).", "r²SCAN single point with band energies, 2 runs (23 atoms, 36 k-points): 15 s (bands at 71 k-points) and 17 s (bands at 56 k-points) on 16 vCPUs (AMD EPYC).", "r²SCAN single point with band energies, 4 runs (23 atoms, 36 k-points): from 15 s (bands at 1 k-point) to 22 s (bands at 21 k-points) on 4 vCPUs (AMD EPYC), summing to 77 s.", "Together these used 30 vCPU-minutes."]}}